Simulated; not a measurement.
{"material": "HfNI on SnS", "family": "stacked monolayers of unlike semiconductors", "design": {"first": "SnS", "second": "HfNI"}, "what": "The band offsets of one monolayer on another. The barrier for an electron is the second sheet's conduction edge less the first's, and for a hole the first's valence edge less the second's. Where a sheet's two faces are of different elements, the one named last faces the other sheet. A polar sheet's free structure may be given either way up. No sheet's stability was tested. Structures are Cartesian, in Å.", "method": "Each free sheet is relaxed in r²SCAN+rVV10 within its structure type, after a rough relaxation in PBEsol. Its band edges against the vacuum are HSE06's, with r²SCAN's shift by spin–orbit coupling. A slightly strained common cell, relaxed in r²SCAN+rVV10, adds the dipole that joining makes. It stands for a twisted or incommensurate stack, on which the spacing and binding depend. The sheets' mixing of states and screening of each other are left out, as are excitons, and an alloy is one ordered cell. All is in VASP, without spin polarisation.", "check_against_measurements": {"summary": "No barrier for electrons was scored against a measurement in this family. Five between dichalcogenides of Mo, W or Pt were missed by 0.07 eV on average (Baranowski 2017, Li 2021, Catanzaro 2023, Zhao 2024, Zhang 2025). The one that was found for another sheet, from MoS₂ into BN, is converted from two measurements for holes that disagree (Xing 2020, Huberich 2026), and the calculation is 1.3 eV under their mean. The barrier for holes failed its check, mostly through doubtful measurements that it missed by up to 2.8 eV, as from WSe₂ into SnS₂ (Zribi 2019). It was 0.4 to 0.5 eV too small into BN from three dichalcogenides (Ulstrup 2019, Sushko 2020, Magorrian 2022), and 0.4 too large from MoSe₂ into PbI₂ (Xiao 2020). From WS₂ into GaS it is 0.97 eV, against 0.58 for stoichiometric GaS and 0.92 for a sulphur-poor film (Lu 2021). The least change below is a guess from those misses. No binding energy was checked.", "properties": {"barrier for electrons": {"bar": "unchecked", "least_change_taken_as_resolved": "0.6 eV"}}, "failed": {"barrier for holes": "an error in a change of 1.12 eV, against a bar of 0.35 and 1.07 for predicting no change, mostly through three doubtful measurements among nine"}}, "caution": "Some of these results are doubtful; see the notes after them.", "first": {"name": "SnS", "formula": "SnS", "structure_type": "puckered, like black phosphorus", "edges_against_the_facing_vacuum_eV": {"r2SCAN": {"valence": -4.925, "conduction": -3.03}, "HSE06": {"valence": -5.128, "conduction": -2.912}, "HSE06_with_spin_orbit_shift": {"valence": -5.123, "conduction": -2.997}}, "edges_in_this_cell's_zone": ["0.56 Å⁻¹ from Γ", "0.66 Å⁻¹ from Γ"], "gap_eV": 2.126, "least_direct_gap_eV": 2.324, "vacuum_rise_from_far_to_facing_side_eV": -0.0, "before_relaxing": {"symbols": ["Sn", "S", "Sn", "S"], "cell": [[4.026, 0.0, 0.0], [0.0, 4.4408, 0.0], [0.0, 0.0, 16.5864]], "positions": [[0.0, 0.177632, 9.5864], [2.013, 2.042768, 9.5864], [2.013, 2.398032, 7.0], [0.0, -0.177632, 7.0]]}, "relaxed": {"symbols": ["Sn", "S", "Sn", "S"], "cell": [[3.966142, 0.0, 0.0], [0.0, 4.347258, 0.0], [0.0, 0.0, 16.953471]], "positions": [[0.0, 0.215361, 9.953471], [1.983071, 1.958268, 9.53263], [1.983071, 2.38899, 7.0], [0.0, 4.131897, 7.420841]]}}, "second": {"name": "HfNI", "formula": "HfNI", "structure_type": "like β-ZrNCl", "edges_against_the_facing_vacuum_eV": {"r2SCAN": {"valence": -5.295, "conduction": -4.023}, "HSE06": {"valence": -5.589, "conduction": -3.805}, "HSE06_with_spin_orbit_shift": {"valence": -5.179, "conduction": -3.813}}, "edges_in_this_cell's_zone": ["Γ", "K"], "gap_eV": 1.367, "least_direct_gap_eV": 2.448, "vacuum_rise_from_far_to_facing_side_eV": 0.0, "before_relaxing": {"symbols": ["I", "Hf", "N", "N", "Hf", "I"], "cell": [[3.62, 0.0, 0.0], [-1.81, 3.135012, 0.0], [0.0, 0.0, 21.151908]], "positions": [[1.81, 1.045004, 7.0], [0.0, 0.0, 9.275954], [-0.0, 2.090008, 9.725954], [0.0, 0.0, 11.425954], [-0.0, 2.090008, 11.875954], [1.81, 1.045004, 14.151908]]}, "relaxed": {"symbols": ["I", "Hf", "N", "N", "Hf", "I"], "cell": [[3.686929, 0.0, 0.0], [-1.843465, 3.192975, 0.0], [0.0, 0.0, 20.91939]], "positions": [[1.843465, 1.064325, 7.0], [0.0, -0.0, 9.194117], [0.0, 2.12865, 9.592948], [0.0, -0.0, 11.326442], [0.0, 2.12865, 11.725273], [1.843465, 1.064325, 13.91939]]}}, "alignment": "type II, with electrons in HfNI and holes in SnS, 1.16 eV apart", "barriers_from_first_into_second_eV": {"electron": -0.962, "hole": 0.203}, "stack": {"principal_strains": [[0.0122, -0.0001], [0.0001, -0.0118]], "spacing_A": 3.6, "rigid_binding_meV_per_A2": 16.49, "rise_of_second_sheet_by_the_dipole_eV": -0.147, "before_relaxing": {"symbols": ["Sn", "S", "Sn", "S", "Sn", "S", "Sn", "S", "Sn", "S", "Sn", "S", "Sn", "S", "Sn", "S", "Sn", "S", "Sn", "S", "Sn", "S", "Sn", "S", "Sn", "S", "Sn", "S", "Sn", "S", "Sn", "S", "I", "Hf", "N", "N", "Hf", "I", "I", "Hf", "N", "N", "Hf", "I", "I", "Hf", "N", "N", "Hf", "I", "I", "Hf", "N", "N", "Hf", "I", "I", "Hf", "N", "N", "Hf", "I", "I", "Hf", "N", "N", "Hf", "I", "I", "Hf", "N", "N", "Hf", "I", "I", "Hf", "N", "N", "Hf", "I", "I", "Hf", "N", "N", "Hf", "I", "I", "Hf", "N", "N", "Hf", "I", "I", "Hf", "N", "N", "Hf", "I", "I", "Hf", "N", "N", "Hf", "I"], "cell": [[9.656061, 0.0, 0.0], [-2.878539, 14.458395, 0.0], [0.0, 0.0, 27.886861]], "positions": [[1.29951, 12.561563, 9.953471], [2.048322, 10.029679, 9.53263], [2.44274, 9.850614, 7.0], [4.885933, 10.933329, 7.420841], [5.280351, 10.754263, 9.953471], [6.029163, 8.22238, 9.53263], [6.42358, 8.043314, 7.0], [-0.789288, 9.126029, 7.420841], [-0.39487, 8.946964, 9.953471], [0.353942, 6.41508, 9.53263], [0.748359, 6.236015, 7.0], [3.191552, 7.31873, 7.420841], [3.58597, 7.139665, 9.953471], [4.334782, 4.607781, 9.53263], [4.7292, 4.428716, 7.0], [7.172393, 5.511431, 7.420841], [7.56681, 5.332365, 9.953471], [8.315623, 2.800482, 9.53263], [8.71004, 2.621416, 7.0], [1.497172, 3.704131, 7.420841], [1.891589, 3.525066, 9.953471], [2.640402, 0.993182, 9.53263], [3.034819, 0.814117, 7.0], [5.478012, 1.896832, 7.420841], [5.87243, 1.717767, 9.953471], [3.742703, 13.644278, 9.53263], [4.137121, 13.465212, 7.0], [9.458853, 0.089533, 7.420841], [-2.68133, 14.368862, 9.953471], [-1.932518, 11.836978, 9.53263], [-1.5381, 11.657913, 7.0], [0.905092, 12.740628, 7.420841], [0.216927, 11.415418, 20.886861], [0.890026, 13.423529, 18.692744], [2.282759, 11.81704, 18.293913], [0.890026, 13.423529, 16.560419], [2.282759, 11.81704, 16.161588], [0.216927, 11.415418, 13.967471], [3.675493, 10.210551, 20.886861], [4.348592, 12.218662, 18.692744], [5.741325, 10.612174, 18.293913], [4.348592, 12.218662, 16.560419], [5.741325, 10.612174, 16.161588], [3.675493, 10.210551, 13.967471], [7.134058, 9.005685, 20.886861], [-1.848904, 11.013796, 18.692744], [-0.456171, 9.407308, 18.293913], [-1.848904, 11.013796, 16.560419], [-0.456171, 9.407308, 16.161588], [7.134058, 9.005685, 13.967471], [0.936562, 7.800819, 20.886861], [1.609661, 9.80893, 18.692744], [3.002394, 8.202441, 18.293913], [1.609661, 9.80893, 16.560419], [3.002394, 8.202441, 16.161588], [0.936562, 7.800819, 13.967471], [4.395127, 6.595953, 20.886861], [5.068226, 8.604064, 18.692744], [6.46096, 6.997575, 18.293913], [5.068226, 8.604064, 16.560419], [6.46096, 6.997575, 16.161588], [4.395127, 6.595953, 13.967471], [7.853693, 5.391087, 20.886861], [-1.12927, 7.399197, 18.692744], [0.263464, 5.792709, 18.293913], [-1.12927, 7.399197, 16.560419], [0.263464, 5.792709, 16.161588], [7.853693, 5.391087, 13.967471], [1.656197, 4.18622, 20.886861], [2.329296, 6.194331, 18.692744], [3.722029, 4.587843, 18.293913], [2.329296, 6.194331, 16.560419], [3.722029, 4.587843, 16.161588], [1.656197, 4.18622, 13.967471], [5.114762, 2.981354, 20.886861], [5.787861, 4.989465, 18.692744], [7.180594, 3.382976, 18.293913], [5.787861, 4.989465, 16.560419], [7.180594, 3.382976, 16.161588], [5.114762, 2.981354, 13.967471], [8.573328, 1.776488, 20.886861], [-0.409635, 3.784599, 18.692744], [0.983098, 2.17811, 18.293913], [-0.409635, 3.784599, 16.560419], [0.983098, 2.17811, 16.161588], [8.573328, 1.776488, 13.967471], [2.375832, 0.571622, 20.886861], [3.048931, 2.579732, 18.692744], [4.441664, 0.973244, 18.293913], [3.048931, 2.579732, 16.560419], [4.441664, 0.973244, 16.161588], [2.375832, 0.571622, 13.967471], [2.955858, 13.82515, 20.886861], [6.507496, 1.374866, 18.692744], [5.02169, 14.226772, 18.293913], [6.507496, 1.374866, 16.560419], [5.02169, 14.226772, 16.161588], [2.955858, 13.82515, 13.967471], [6.414423, 12.620284, 20.886861], [0.31, 0.17, 18.692744], [-1.175806, 13.021906, 18.293913], [0.31, 0.17, 16.560419], [-1.175806, 13.021906, 16.161588], [6.414423, 12.620284, 13.967471]]}, "relaxed": {"symbols": ["Sn", "S", "Sn", "S", "Sn", "S", "Sn", "S", "Sn", "S", "Sn", "S", "Sn", "S", "Sn", "S", "Sn", "S", "Sn", "S", "Sn", "S", "Sn", "S", "Sn", "S", "Sn", "S", "Sn", "S", "Sn", "S", "I", "Hf", "N", "N", "Hf", "I", "I", "Hf", "N", "N", "Hf", "I", "I", "Hf", "N", "N", "Hf", "I", "I", "Hf", "N", "N", "Hf", "I", "I", "Hf", "N", "N", "Hf", "I", "I", "Hf", "N", "N", "Hf", "I", "I", "Hf", "N", "N", "Hf", "I", "I", "Hf", "N", "N", "Hf", "I", "I", "Hf", "N", "N", "Hf", "I", "I", "Hf", "N", "N", "Hf", "I", "I", "Hf", "N", "N", "Hf", "I", "I", "Hf", "N", "N", "Hf", "I"], "cell": [[9.656061, 0.0, 0.0], [-2.878539, 14.458395, 0.0], [0.0, 0.0, 27.466757]], "positions": [[1.308033, 12.583179, 9.921703], [2.043236, 10.027422, 9.553513], [2.452837, 9.861242, 7.010276], [4.877883, 10.922767, 7.388037], [5.299102, 10.765164, 9.925695], [6.021034, 8.206229, 9.551471], [6.431255, 8.055207, 7.009558], [-0.801037, 9.120323, 7.396379], [-0.384659, 8.960508, 9.933652], [0.345854, 6.403733, 9.558742], [0.753651, 6.247867, 7.013084], [3.181821, 7.310275, 7.374157], [3.573963, 7.160654, 9.910418], [4.324161, 4.601031, 9.554761], [4.733844, 4.436762, 7.009965], [7.160926, 5.499278, 7.342517], [7.551444, 5.346969, 9.877764], [8.315027, 2.792715, 9.542921], [8.71714, 2.626184, 7.002883], [1.488764, 3.694512, 7.352539], [1.89381, 3.520324, 9.88292], [2.644365, 0.972995, 9.532871], [3.045808, 0.818145, 7.0], [5.468118, 1.890328, 7.3856], [5.890193, 1.715564, 9.918159], [3.750619, 13.627974, 9.541602], [4.149527, 13.471607, 7.005423], [9.450366, 0.082088, 7.396428], [-2.669198, 14.382868, 9.931558], [-1.930486, 11.832413, 9.550924], [-1.525891, 11.667003, 7.009558], [0.897441, 12.728575, 7.384006], [0.214818, 11.416747, 20.464998], [0.889493, 13.422682, 18.261073], [2.27498, 11.8178, 17.855838], [0.896484, 13.420923, 16.115414], [2.281226, 11.815213, 15.712714], [0.210154, 11.406565, 13.512483], [3.673538, 10.212363, 20.466269], [4.34686, 12.219601, 18.260878], [5.731828, 10.615621, 17.856699], [4.352963, 12.218934, 16.116116], [5.739338, 10.612159, 15.712341], [3.667872, 10.20394, 13.509063], [7.132112, 9.006949, 20.46575], [-1.850875, 11.014855, 18.261537], [-0.463962, 9.412085, 17.858321], [-1.84531, 11.012724, 16.118301], [-0.456657, 9.408235, 15.71378], [7.131965, 9.002324, 13.498687], [0.934527, 7.801975, 20.466236], [1.608181, 9.809855, 18.263463], [2.995843, 8.206334, 17.860762], [1.614851, 9.806008, 16.120248], [3.003151, 8.203723, 15.717929], [0.945618, 7.795118, 13.500156], [4.393154, 6.597077, 20.466757], [5.066593, 8.607163, 18.264855], [6.454457, 7.001853, 17.862591], [5.074535, 8.604862, 16.120865], [6.462848, 6.999697, 15.723992], [4.413296, 6.587754, 13.525034], [7.85177, 5.391355, 20.466251], [-1.129273, 7.402849, 18.266378], [0.257019, 5.794163, 17.864137], [-1.119867, 7.403169, 16.122941], [0.266239, 5.793477, 15.727795], [7.867927, 5.390671, 13.549281], [1.654294, 4.185878, 20.466628], [2.330356, 6.196143, 18.267618], [3.713951, 4.586607, 17.863682], [2.339687, 6.197663, 16.125953], [3.723422, 4.586934, 15.725349], [1.656609, 4.198386, 13.544969], [5.112793, 2.980831, 20.466553], [5.787357, 4.989689, 18.267509], [7.171643, 3.382191, 17.861999], [5.795552, 4.989821, 16.128057], [7.180517, 3.382137, 15.721993], [5.109001, 2.994993, 13.518746], [8.571475, 1.775619, 20.465152], [-0.410251, 3.782197, 18.266431], [0.976767, 2.176327, 17.859442], [-0.403095, 3.779138, 16.127057], [0.983448, 2.176658, 15.717505], [8.572806, 1.781407, 13.496868], [2.373969, 0.57108, 20.46484], [3.048593, 2.576063, 18.264641], [4.435308, 0.971346, 17.856902], [3.056039, 2.573063, 16.121824], [4.442154, 0.971977, 15.712568], [2.379807, 0.572405, 13.493801], [2.953955, 13.825324, 20.464727], [6.505761, 1.37282, 18.263269], [5.014096, 14.228144, 17.855395], [6.512887, 1.372169, 16.117804], [5.021431, 14.227516, 15.711305], [2.95825, 13.825987, 13.499423], [6.412452, 12.620682, 20.463806], [0.308731, 0.16871, 18.261936], [-1.182482, 13.023587, 17.854878], [0.315566, 0.167704, 16.116152], [-1.176446, 13.021485, 15.712361], [6.41238, 12.616705, 13.506879]]}}, "notes_on_the_results": {"warnings": ["One barrier is too near zero for this method to settle the type of alignment."]}, "run_times": ["r²SCAN+rVV10 relaxation of a free sheet in VASP, on 8×8 k-points (4 atoms): 1,563 s on 16 vCPUs (AMD EPYC).", "r²SCAN and HSE06 bands of a free sheet in VASP, on 12×12 k-points, 2 runs (4 to 6 atoms): 526 to 1,284 s each on 16 vCPUs (AMD EPYC).", "r²SCAN bands of a free sheet with spin–orbit coupling in VASP, on 36×36 k-points (4 atoms): 2,094 s on 16 vCPUs (AMD EPYC).", "r²SCAN+rVV10 relaxation of a free sheet in VASP, on 9×9 k-points (6 atoms): 476 s on 16 vCPUs (Intel Xeon).", "r²SCAN bands of a free sheet with spin–orbit coupling in VASP, on 24×24 k-points (6 atoms): 400 s on 16 vCPUs (AMD EPYC).", "r²SCAN+rVV10 search for the stack's spacing in VASP, on 3×2 k-points (104 atoms): 6,728 s on 60 vCPUs (AMD EPYC).", "r²SCAN+rVV10 relaxation of the stack in VASP, on 3×2 k-points (104 atoms): 6,103 s on 60 vCPUs (AMD EPYC).", "r²SCAN+rVV10 energy and dipole of the stack in VASP, on 3×2 k-points (104 atoms): 2,125 s on 60 vCPUs (AMD EPYC).", "r²SCAN+rVV10 energy and dipole of the stack's lower sheet in VASP, on 3×2 k-points (32 atoms): 703 s on 60 vCPUs (Intel Xeon).", "r²SCAN+rVV10 energy and dipole of the stack's upper sheet in VASP, on 3×2 k-points (72 atoms): 2,002 s on 60 vCPUs (AMD EPYC)."]}